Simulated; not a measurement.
{"formula": "Sc3Ru", "space_group": "Immm", "property": "electric field gradients and quadrupole couplings", "method": {"name": "r²SCAN", "program": "dft", "known_error": "In our tests on 74 crystals, 83 quadrupole couplings of various elements lay typically 10% from the measured ones, and within 25% four times in five, though small ones can be far off."}, "notes": ["The gradients are for atoms at rest. Vzz is the tensor's principal value of largest size. A coupling is the size of eQVzz/h, for the isotope's tabulated quadrupole moment Q (Stone, IAEA, INDC(NDS)-0833, 2021). A site's number counts its element's sites in the structure's order."], "caution": "Some of these results are doubtful; see the notes after them.", "values": {"sites": {"Sc1": {"Vzz_1e21_V_per_m2": -3.27, "asymmetry": 0.54, "Vzz_axis": "along b", "isotope": "45Sc", "quadrupole_coupling_size_MHz": 17.4, "highest_NQR_line_MHz": 3.61}, "Sc2": {"Vzz_1e21_V_per_m2": 3.25, "asymmetry": 0.16, "Vzz_axis": "along b", "isotope": "45Sc", "quadrupole_coupling_size_MHz": 17.3, "highest_NQR_line_MHz": 3.7}, "Ru": {"Vzz_1e21_V_per_m2": 10.6, "asymmetry": 0.98, "isotope": "101Ru", "quadrupole_coupling_size_MHz": 117, "highest_NQR_line_MHz": 31.2}}}, "structure": {"cell": {"a": 3.337, "b": 4.889, "c": 9.985}, "sites": [["Sc", "2a", 0, 0, 0], ["Sc", "4j", 0.5, 0, 0.2973], ["Ru", "2c", 0.5, 0.5, 0]], "relaxed_in": "r²SCAN", "starting_structure": "a calculated one from the Alexandria database"}, "ground_state": {"method": "r²SCAN", "program": "dft", "energy_above_hull_meV_per_atom": 34, "magnetic_order": "none"}, "notes_on_the_results": {"notes": ["At Ru, a coarser mesh of k-points may change the gradient by up to a quarter, or by 0.04 × 10²¹ V/m² where it is small.", "Where the asymmetry is near 1, Vzz's sign and axis say little.", "The remaining notes are on the crystal's structure and ground state.", "Another structure of this formula, one built by analogy with a form of Lu₃Ru, in space group Pnma, lies 22 meV per atom below the crystal."]}, "run_times": {"this_property": ["r²SCAN single point with electric field gradients, 2 runs (4 atoms): 10 s (5,184 k-points) and 32 s (12,288 k-points) on 16 vCPUs."]}}